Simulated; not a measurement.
{"formula": "LaCuGe3", "space_group": "Cmmm", "property": "orbital make-up of the electronic states", "method": {"name": "r²SCAN, with Löwdin's projections of the states", "program": "our DFT code", "known_error": "In our tests on 61 crystals, our DFT code and VASP agreed within 0.05 eV on a centre and 1 point on a share nine times in ten, but another choice of orbitals often changes a share by 10 to 60% of itself, and typically moves a centre by 0.1 eV, or by 0.3 for an early metal's d and 0.7 for a metal's p."}, "notes": ["Our DFT code projects the states on free atoms' orbitals, made orthogonal by Löwdin's method, and our own script averages over energy, so counts and shares are approximate.", "A shell's centre is the mean energy of the middle 80% of its filled states, over all its element's atoms, and its marks are the means around their 10% and 90% points. Its count includes its share of the bonds, so a formally empty shell has one too.", "Energies are from the Fermi level, and states are counted down to −12 eV, or −17 for La 5d, Ge 4s and Ge 4p. A shell may have gaps between its marks, so its centre is a mean and needn't be a level. Weight in a distant band can pull a mark far out, and the centre too.", "Densities of states are of both spins, and are converged to about 5%, except beside narrow peaks and in dips. Those at the Fermi level are averaged over about 0.1 eV, so beside a steep edge they take in its tail.", "The rest of the states lies in shells that aren't named, such as most elements' outer s, or in no orbital, as between the atoms. Most metals' empty p shells aren't projected on, so their neighbours' counts and shares take in part of that weight.", "The d shell of La is wide enough to take in part of the neighbours' states, so its weight in the filled states and at the Fermi level can be too high.", "The f shell of La is empty in the free atom, so its count is mixed in from other states, and its weight in the filled states and at the Fermi level depends much on the projection."], "caution": "The crystal's structure or ground state is in some doubt; see the notes after the results.", "structure": {"cell": {"a": 4.254, "b": 21.775, "c": 4.35}, "sites": [["La", "4i", 0, 0.1666, 0], ["Cu", "4j", 0, 0.3911, 0.5], ["Ge", "4i", 0, 0.4438, 0], ["Ge", "4j", 0, 0.0559, 0.5], ["Ge", "4j", 0, 0.2812, 0.5]], "relaxed_in": "r²SCAN", "starting_structure": "a guess, made by putting other elements into a known structure and scaling its cell"}, "values": {"filled_shells": {"La 5d": {"electrons_per_atom": 2.3, "centre_eV": -2.84, "lower_mark_eV": -8.6, "upper_mark_eV": -0.6}, "La 4f": {"electrons_per_atom": 0.2, "centre_eV": -1.92, "lower_mark_eV": -5.9, "upper_mark_eV": -0.2}, "Cu 3d": {"electrons_per_atom": 9.7, "centre_eV": -4.02, "lower_mark_eV": -4.8, "upper_mark_eV": -2.7}, "Ge 4s": {"electrons_per_atom": 1.4, "centre_eV": -8.88, "lower_mark_eV": -11.2, "upper_mark_eV": -4.1}, "Ge 4p": {"electrons_per_atom": 2.7, "centre_eV": -3.35, "lower_mark_eV": -7.7, "upper_mark_eV": -1.1}}, "states_at_the_fermi_level_per_eV_per_atom": 0.3, "mean_states_per_eV_per_atom_in_ranges_from_the_fermi_level": {"−1.5 to 0 eV": 0.35, "−0.3 to 0 eV": 0.28, "0 to 0.3 eV": 0.28, "0 to 1.5 eV": 0.44}, "shares_at_the_fermi_level_percent": {"Ge 4p": 48, "La 5d": 23, "Ge 4s": 11, "La 4f": 7, "Cu 3d": 6, "the rest": 5}, "states_at_the_fermi_level_per_eV_per_atom_of_its_element": {"La 5d": 0.35, "La 4f": 0.11, "Cu 3d": 0.091, "Ge 4s": 0.053, "Ge 4p": 0.24}}, "ground_state": {"method": "r²SCAN", "program": "our DFT code", "energy_above_hull_meV_per_atom": 58, "magnetic_order": "none"}, "notes_on_the_results": {"notes": ["Within 1.5 eV of the Fermi level the density of states, per eV and atom and averaged over about 0.1 eV, is highest (0.70) at +1.35 eV. Within 1.5 eV of the Fermi level it is lowest (0.25) at −0.35 eV.", "The remaining notes are on the crystal's structure and ground state.", "Another structure of this formula, one from Alexandria in space group P2/m, lies 11 meV per atom below the crystal."]}, "run_times": {"this_property": ["Our DFT code, r²SCAN single point with density of states (10 atoms, 648 k-points, 3,840-point k-mesh for the density of states): 52 s on 16 vCPUs (Intel Xeon)."]}}